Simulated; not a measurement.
{"formula": "Mo2Mn5SiB2", "space_group": "P4/mbm", "property": "relaxed structure and formation energy", "method": {"name": "r²SCAN", "program": "dft", "known_error": "On magnetic metals in our tests, it missed measured formation enthalpies by 0.08 eV per atom and volumes by 2% on average. Its competing phases and elements may have used any of our builds. Put on one zero, their energies agreed within 0.13 meV per atom in nine of ten, but about one magnetic run in fifty ended in another state."}, "notes": ["A learned potential took the relaxation's first steps, and DFT finished it. No distortion of lower symmetry was looked for, except any that an order of spins or orbitals brings, so the crystal may be unstable against one.", "The hull is built from a list of measured and predicted phases of these elements, in the same method. Most of those were relaxed by a learned potential and then loosely by DFT, which in a few left the potential's cell as it was.", "In our tests the cohesive energies of 22 transition metals missed by 0.4 eV per atom on average, and a compound carries its elements' errors in proportion.", "The states at the Fermi level are averaged over about 0.1 eV.", "A label such as Mn1 counts that element's sites, in the structure's order.", "Our list of phases has no other structure of this formula, so none was compared.", "r²SCAN can give a metal moments that are too large, or that the real one lacks, and can choose the wrong order."], "caution": "Some of these results are doubtful; see the notes after them.", "structure": {"cell": {"a": 8.475, "c": 3.142}, "sites": [["Mo", "4g", 0.1716, 0.6716, 0], ["Mn", "2c", 0, 0.5, 0.5], ["Mn", "8j", 0.0641, 0.2154, 0.5], ["Si", "2a", 0, 0, 0], ["B", "4g", 0.3787, 0.8787, 0]], "relaxed_in": "r²SCAN", "before_relaxation": {"source": "a calculated one from the Alexandria database", "space_group": "P4/mbm", "cell": {"a": 8.615, "c": 2.877}, "sites": [["Mo", "4g", 0.1761, 0.6761, 0], ["Mn", "2c", 0, 0.5, 0.5], ["Mn", "8j", 0.065, 0.2122, 0.5], ["Si", "2a", 0, 0, 0], ["B", "4g", 0.3758, 0.8758, 0]]}}, "values": {"formation_energy_eV_per_atom": -0.186, "energy_above_hull_meV_per_atom": 177, "cohesive_energy_eV_per_atom": 4.63, "band_gap_eV": 0.0, "states_at_fermi_level_per_eV_per_atom": 0.68, "unenhanced_sommerfeld_coefficient_mJ_per_K2_per_mol_of_atoms": 1.6, "density_g_per_cm3": 7.6, "volume_Å3_per_atom": 11.28, "magnetic_order": "antiferromagnetic", "kind_of_order_is_decided_in_this_method": false, "net_moment_μB_per_formula_unit": 0.0, "dimensions_of_bonding": 3, "is_polar": false, "nearest_neighbours_Å": {"Mn–B": 2.14, "Mn–Si": 2.47, "Mo–B": 2.48}, "neighbours": {"Mo": "3 B (1 at 2.48 and 2 at 2.52 Å), 10 Mn (2 at 2.59, 4 at 2.72 and 4 at 2.76 Å), 2 Si at 3.14 Å and 2 Mo at 3.14 Å", "Mn1": "4 B at 2.14 Å, 4 Mn at 2.47 Å and 4 Mo at 2.59 Å", "Mn2": "2 B at 2.15 Å (94° apart), 2 Si at 2.47 Å, 4 Mn (1 at 2.47, 1 at 2.64 and 2 at 2.69 Å) and 4 Mo (2 at 2.72 and 2 at 2.76 Å)", "Si": "8 Mn at 2.47 Å [cube]", "B": "6 Mn (2 at 2.14 and 4 at 2.15 Å) and 3 Mo (1 at 2.48 and 2 at 2.52 Å)"}, "shortest_distances_of_other_pairs_Å": {"Si–Si": 3.14}, "lowest_mixture_of_other_formulas": [{"formula": "Mo2MnB2", "space_group": "P4/mbm", "share_of_atoms": 0.5, "formation_energy_eV_per_atom": -0.499, "structure_is_from": "the Materials Project"}, {"formula": "Mn3Si", "space_group": "I4/mmm", "share_of_atoms": 0.4, "formation_energy_eV_per_atom": -0.283, "structure_is_from": "our own calculations"}, {"formula": "Mn", "share_of_atoms": 0.1}], "energy_above_that_mixture_meV_per_atom": 177}, "notes_on_the_results": {"notes": ["The formation energy is relative to bcc Mo, antiferromagnetic δ-Mn (lower in r²SCAN than its usual form), diamond Si and α-rhombohedral B.", "The magnetic order is undecided, since the lowest states are too close to rank with confidence."]}, "run_times": {"relaxation_and_ground_state": ["The learned potential PET-OMat, first guess at the structure, which DFT may not use (20 atoms): 9 s on 4 vCPUs (AMD EPYC).", "r²SCAN single point, 3 runs (20 atoms, spin-polarised): from 73 s to 3.0 min (both of those: 144 k-points, light settings) on 4 vCPUs (Intel Xeon), summing to 5.8 min.", "r²SCAN single point, 3 runs (20 atoms, spin-polarised, light settings): from 22 s to 2.8 min (both of those: 144 k-points) on 16 vCPUs, summing to 5.0 min.", "r²SCAN relaxation, 11 runs (spin-polarised): from 14 s (20 atoms, 162 k-points, 6 steps) to 95 s (40 atoms, 90 k-points, 7 steps) on 16 vCPUs, summing to 7.0 min.", "r²SCAN single point, 13 runs (20 atoms): from 17 s (144 k-points, light settings) to 55 s (126 k-points, spin-polarised, light settings) on 4 vCPUs (Intel Xeon), summing to 8.4 min.", "r²SCAN single point, 36 runs (spin-polarised): from 8 s (20 atoms, 144 k-points, light settings) to 82 s (40 atoms, 192 k-points) on 16 vCPUs, summing to 13 min.", "r²SCAN single point, with its SCF unconverged, 2 runs (20 atoms, spin-polarised, light settings): 7.6 min (126 k-points) and 8.1 min (144 k-points) on 4 vCPUs (Intel Xeon).", "r²SCAN single point with band energies (20 atoms, 400 k-points, bands at 191 k-points, spin-polarised): 28 s on 16 vCPUs (AMD EPYC).", "Together these used 8.8 vCPU-hours."]}}